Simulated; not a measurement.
{"material": "amorphous SiO₂/largely crystalline HfO₂ with an oxide layer of 75% Lu and 25% W", "family": "dipole layers between amorphous silica and largely crystalline hafnia", "design": {"dopant": "W", "codopant": "Lu", "share": 75}, "added_cations_1e14_per_cm2": {"Lu": 5.44, "W": 1.81}, "method": "Learned potentials made this structure. NEP89 quenched the two films, and PET-MAD relaxed them, and then, with every mass set to 25 u, melted the middle of the stack at 5000 K, held it at 3200 K for 4.5 ps, cooled it to 1400 K in 9 ps and then to 100 K, and relaxed it. r²SCAN at 500 eV (PAW, Γ point, dipole correction) then relaxed it for up to 12 steps, towards 0.12 eV/Å. Atoms tagged 0 stayed where the potentials put them, and those tagged 2 moved as one body. The undoped stacks' and crystalline oxides' values were calculated beforehand in the DFT code, with the same PAW files. A threshold shift is the vacuum step of a blank, which is the same stack with a layer of HfO₂, less this stack's.", "check_against_measurements": "This method missed its check: for six elements, differences between mean shifts were 0.32 V off, where 0.25 was allowed and predicting no change gives 0.44. That supports a large change's direction, and not its size. The other quantities are unchecked. No measured shift was compared for Lu. No measured shift was compared for W.", "limits": "There is no silicon channel, gate metal or fixed charge, and the layer was put at the interface by hand. The potentials have no explicit long-range electrostatics. PET-MAD's energies favour large dipoles more than r²SCAN's do, so it probably exaggerates differences between layers. The slab's free faces can set its gap. The melt's height is fixed by an assumed volume for each oxide, which the added thickness mostly repeats.", "note": "This is one small glass. Its step scatters from glass to glass by 0.6 to 1.2 V, depending on the layer, so only the mean of many is a prediction. A state's shares are as the DFT code divides it among the atoms, and another division would give other shares.", "zero_of_the_shifts": "The blank only adds HfO₂ to HfO₂, which should shift nothing, yet its vacuum step lies 0.26 ± 0.05 V from that of the stack with no layer, for an unknown cause. So the zero of these shifts is unsure by about that much, and those from the blank were mostly more negative than the measured ones. This layer's mean shift is negative from the blank and positive from the stack with no layer, so the calculation doesn't show which way it moves a threshold.", "threshold_shift_of_all_cells_V": {"mean": -0.104, "standard_error": 0.07, "cells": 127, "mean_from_the_stack_with_no_layer": 0.164}, "r2SCAN": {"vacuum_step_hafnia_less_silica_eV": -0.898, "slab_gap_eV": 3.17, "highest_filled_state_shares": {"Si": 0.0, "O": 0.92, "Hf": 0.04, "W": 0.0, "Lu": 0.03}, "lowest_empty_state_shares": {"Si": 0.0, "O": 0.39, "Hf": 0.06, "W": 0.55, "Lu": 0.0}, "threshold_shift_V": -0.702, "largest_force_left_eV_per_angstrom": 0.741, "dopants": {"Lu": {"effective_coordination_number": 5.2, "oxygen_bond_angstrom": 2.219, "share_of_its_oxygens_on_Si": 0.48, "share_of_its_oxygens_on_Hf": 0.52}, "W": {"effective_coordination_number": 5.03, "oxygen_bond_angstrom": 1.871, "share_of_its_oxygens_on_Si": 0.0, "share_of_its_oxygens_on_Hf": 0.82}}, "Si_O_Si_bridges": 41, "oxygens_on_one_Si": 14, "O_O_bonds": 0}, "structure_from_the_learned_potentials": {"cell_angstrom": [10.5, 10.5, 29.0], "elements": "Si Si Si Si O Si O O O O O O O O Si O Si O O O O Si Si O Si O Si Si O Si O Si O O Si O O Si Si O Si O O O Si O Si O O O O O O O O Si O O O Si O O O O O O Si O O O Si O O O O Hf Hf Hf O O Hf O Hf O Hf O O Hf O O Hf Hf O O Hf Hf O O Hf Hf O O O O Hf O O Hf O Hf O O Hf O O O O O O O Hf O O O O Hf Hf O O O O O Hf Hf O O O O O O O O Hf Hf O O O O W Lu O Lu Lu O O O O Lu O O O Lu O Lu O W O", "tags": "10110101010010101001100110010000001010010001110011011111001011010101111012222222211112211112212111111122111221212121221211121121221112221212222211111111111111111111111", "positions_angstrom": [[7.125, 9.893, 10.072], [0.029, 0.477, 6.025], [3.955, 1.075, 10.976], [1.319, 0.862, 9.585], [0.359, 4.674, 5.386], [9.515, 2.655, 10.626], [9.82, 3.483, 7.408], [8.34, 3.178, 9.622], [0.684, 6.24, 7.595], [6.637, 0.197, 11.343], [0.181, 1.954, 5.373], [3.672, 9.9, 7.677], [9.636, 7.617, 9.793], [10.15, 7.222, 5.397], [4.203, 3.788, 9.353], [7.643, 7.976, 5.475], [10.27, 6.357, 8.967], [6.54, 6.491, 7.273], [8.519, 3.264, 5.105], [6.224, 10.078, 8.702], [5.547, 8.941, 14.464], [5.299, 6.483, 8.285], [2.772, 0.63, 7.076], [7.017, 2.077, 14.334], [9.595, 9.325, 13.496], [7.267, 3.893, 7.327], [9.726, 9.904, 8.546], [1.441, 4.686, 10.856], [4.418, 3.445, 7.776], [9.18, 8.419, 5.901], [9.658, 9.838, 5.226], [4.358, 3.107, 6.206], [4.987, 6.878, 5.194], [2.139, 1.494, 8.304], [1.227, 3.815, 13.697], [1.559, 10.446, 6.233], [7.162, 8.292, 10.446], [0.732, 6.16, 5.965], [6.57, 6.749, 5.684], [4.934, 7.878, 9.017], [3.713, 6.039, 5.857], [9.44, 8.628, 7.52], [3.912, 6.239, 7.461], [4.587, 2.451, 10.252], [4.72, 9.49, 8.843], [4.743, 7.228, 12.628], [8.556, 4.02, 8.282], [9.779, 0.637, 7.47], [4.192, 10.154, 10.21], [8.841, 2.106, 11.934], [2.232, 6.563, 5.464], [10.456, 1.617, 9.851], [5.232, 5.225, 9.526], [9.18, 8.605, 12.114], [8.003, 6.224, 11.576], [8.553, 7.618, 11.018], [7.074, 5.351, 5.034], [8.817, 5.601, 8.605], [9.23, 6.167, 18.09], [9.993, 3.36, 5.796], [0.926, 5.987, 10.065], [2.295, 1.07, 10.877], [3.708, 4.437, 5.509], [0.757, 9.866, 9.196], [3.584, 1.677, 6.117], [10.186, 3.851, 14.163], [7.146, 3.866, 5.702], [2.762, 4.209, 9.968], [4.205, 6.825, 15.289], [8.622, 10.25, 9.628], [4.318, 7.913, 14.024], [5.812, 2.971, 5.472], [0.738, 6.006, 20.078], [0.754, 6.814, 23.913], [7.757, 6.813, 23.906], [4.257, 0.195, 22.435], [6.006, 2.859, 23.536], [7.756, 0.197, 22.437], [6.006, 4.33, 22.143], [9.509, 6.858, 21.95], [9.506, 2.859, 23.542], [8.404, 10.352, 13.95], [2.396, 7.52, 16.224], [5.98, 0.514, 18.344], [9.369, 7.06, 19.913], [6.008, 6.857, 21.95], [9.507, 4.33, 22.152], [5.935, 6.976, 19.784], [7.651, 6.484, 15.523], [4.286, 2.9, 19.564], [9.279, 7.298, 16.132], [7.757, 5.444, 22.433], [7.752, 4.007, 23.963], [0.711, 0.523, 20.274], [0.757, 5.446, 22.438], [3.066, 2.873, 16.192], [4.297, 5.727, 20.334], [4.204, 0.46, 20.35], [2.475, 2.044, 19.79], [9.609, 2.038, 19.759], [7.638, 8.186, 20.101], [9.593, 3.567, 18.328], [2.503, 1.61, 21.953], [2.505, 9.583, 22.152], [7.763, 9.659, 18.69], [6.011, 8.551, 18.334], [1.018, 9.106, 16.918], [0.754, 0.197, 22.439], [6.008, 1.607, 21.953], [4.31, 9.752, 18.646], [2.503, 6.861, 21.955], [0.654, 6.378, 16.301], [4.256, 5.445, 22.434], [0.089, 3.827, 10.864], [4.258, 6.812, 23.909], [9.98, 8.208, 14.558], [9.505, 9.581, 22.147], [4.257, 4.004, 23.961], [2.431, 0.503, 18.351], [6.007, 9.579, 22.146], [5.883, 1.821, 19.887], [7.463, 3.009, 19.516], [7.86, 0.53, 20.269], [0.756, 1.564, 23.914], [7.789, 5.646, 20.249], [7.831, 4.613, 18.354], [2.506, 2.859, 23.539], [1.366, 2.231, 13.296], [7.755, 9.255, 23.963], [0.753, 9.257, 23.964], [2.608, 6.331, 17.928], [2.852, 1.136, 15.488], [2.696, 6.895, 19.846], [2.505, 8.109, 23.54], [4.257, 9.254, 23.963], [0.756, 4.007, 23.966], [5.016, 3.384, 15.868], [7.756, 1.564, 23.912], [1.719, 8.683, 19.48], [4.256, 1.562, 23.908], [2.506, 4.331, 22.15], [9.506, 1.61, 21.956], [6.007, 8.107, 23.536], [9.505, 8.108, 23.536], [2.129, 3.202, 17.873], [6.241, 4.669, 13.549], [8.1, 8.774, 16.876], [7.657, 3.951, 16.337], [0.798, 9.938, 18.515], [6.375, 0.138, 13.367], [9.754, 8.829, 19.044], [2.385, 0.312, 13.652], [9.705, 1.784, 13.707], [4.25, 8.223, 19.966], [9.797, 0.645, 18.211], [4.262, 0.902, 12.559], [1.806, 4.769, 12.441], [6.015, 5.881, 11.79], [6.249, 5.944, 18.055], [2.234, 4.109, 14.958], [0.324, 10.372, 13.328], [0.764, 4.912, 18.02], [0.807, 3.066, 20.157], [6.088, 7.596, 16.378], [2.851, 8.634, 14.203], [6.538, 3.649, 14.99], [3.698, 8.767, 17.065]]}, "structure_after_r2SCAN": {"cell_angstrom": [10.5, 10.5, 29.0], "elements": "Si Si Si Si O Si O O O O O O O O Si O Si O O O O Si Si O Si O Si Si O Si O Si O O Si O O Si Si O Si O O O Si O Si O O O O O O O O Si O O O Si O O O O O O Si O O O Si O O O O Hf Hf Hf O O Hf O Hf O Hf O O Hf O O Hf Hf O O Hf Hf O O Hf Hf O O O O Hf O O Hf O Hf O O Hf O O O O O O O Hf O O O O Hf Hf O O O O O Hf Hf O O O O O O O O Hf Hf O O O O W Lu O Lu Lu O O O O Lu O O O Lu O Lu O W O", "tags": "10110101010010101001100110010000001010010001110011011111001011010101111012222222211112211112212111111122111221212121221211121121221112221212222211111111111111111111111", "positions_angstrom": [[7.119, 9.969, 10.082], [0.029, 0.477, 6.025], [3.95, 1.132, 10.925], [1.308, 0.883, 9.589], [0.359, 4.674, 5.386], [9.585, 2.708, 10.634], [9.82, 3.483, 7.408], [8.378, 3.228, 9.658], [0.684, 6.24, 7.595], [6.648, 0.359, 11.294], [0.181, 1.954, 5.373], [3.672, 9.9, 7.677], [9.692, 7.73, 9.725], [10.15, 7.222, 5.397], [4.239, 3.831, 9.341], [7.643, 7.976, 5.475], [10.259, 6.4, 8.951], [6.54, 6.491, 7.273], [8.519, 3.264, 5.105], [6.201, 10.073, 8.718], [5.765, 9.231, 14.263], [5.299, 6.483, 8.285], [2.772, 0.63, 7.076], [7.298, 2.645, 14.134], [9.664, 9.637, 13.42], [7.267, 3.893, 7.327], [9.726, 9.904, 8.546], [1.498, 4.786, 10.827], [4.418, 3.445, 7.776], [9.18, 8.419, 5.901], [9.658, 9.838, 5.226], [4.358, 3.107, 6.206], [4.987, 6.878, 5.194], [2.139, 1.494, 8.304], [1.252, 4.143, 13.714], [1.559, 10.446, 6.233], [7.24, 8.37, 10.534], [0.732, 6.16, 5.965], [6.57, 6.749, 5.684], [4.956, 7.873, 9.046], [3.713, 6.039, 5.857], [9.44, 8.628, 7.52], [3.912, 6.239, 7.461], [4.593, 2.471, 10.187], [4.7, 9.489, 8.862], [4.864, 7.616, 12.35], [8.556, 4.02, 8.282], [9.779, 0.637, 7.47], [4.156, 10.183, 10.204], [8.976, 2.192, 11.981], [2.232, 6.563, 5.464], [10.439, 1.63, 9.819], [5.299, 5.246, 9.472], [9.38, 9.071, 11.92], [8.339, 6.504, 11.747], [8.764, 7.868, 11.055], [7.074, 5.351, 5.034], [8.817, 5.601, 8.605], [9.597, 6.327, 17.767], [9.993, 3.36, 5.796], [0.909, 6.056, 10.049], [2.286, 1.142, 10.879], [3.708, 4.437, 5.509], [0.756, 9.887, 9.202], [3.584, 1.677, 6.117], [10.195, 4.291, 14.115], [7.146, 3.866, 5.702], [2.826, 4.32, 9.952], [4.423, 7.087, 14.962], [8.594, 10.298, 9.572], [4.525, 8.247, 13.772], [5.812, 2.971, 5.472], [1.144, 6.276, 19.759], [1.179, 7.137, 23.566], [8.182, 7.136, 23.559], [4.682, 0.518, 22.089], [6.431, 3.182, 23.189], [8.181, 0.52, 22.09], [6.431, 4.653, 21.796], [9.933, 7.181, 21.604], [9.93, 3.182, 23.196], [8.437, 10.591, 13.93], [2.681, 7.817, 15.942], [6.41, 0.798, 17.952], [9.776, 7.322, 19.549], [6.432, 7.18, 21.604], [9.932, 4.653, 21.805], [6.346, 7.284, 19.471], [7.681, 6.298, 15.07], [4.76, 3.187, 19.224], [9.466, 7.164, 15.706], [8.182, 5.768, 22.086], [8.177, 4.33, 23.616], [1.105, 0.8, 19.906], [1.182, 5.77, 22.092], [3.562, 3.353, 15.932], [4.712, 6.037, 19.993], [4.648, 0.756, 20.003], [2.94, 2.347, 19.44], [10.013, 2.295, 19.426], [8.077, 8.482, 19.731], [9.987, 3.766, 17.998], [2.928, 1.933, 21.607], [2.93, 9.906, 21.805], [8.193, 9.887, 18.295], [6.409, 8.856, 18.018], [1.474, 9.534, 16.52], [1.179, 0.52, 22.092], [6.433, 1.93, 21.606], [4.722, 10.06, 18.302], [2.927, 7.184, 21.608], [0.939, 6.737, 16.001], [4.681, 5.768, 22.088], [0.216, 3.834, 10.807], [4.683, 7.135, 23.562], [9.968, 8.312, 14.251], [9.93, 9.904, 21.8], [4.682, 4.328, 23.615], [2.858, 0.775, 18.039], [6.432, 9.902, 21.8], [6.333, 2.079, 19.53], [7.944, 3.267, 19.364], [8.28, 0.746, 19.891], [1.181, 1.887, 23.567], [8.197, 5.964, 19.951], [8.204, 4.804, 18.1], [2.931, 3.182, 23.192], [1.377, 2.531, 13.459], [8.18, 9.578, 23.617], [1.178, 9.58, 23.617], [2.952, 6.562, 17.608], [3.51, 1.611, 15.234], [3.107, 7.186, 19.5], [2.93, 8.432, 23.193], [4.682, 9.577, 23.616], [1.181, 4.33, 23.619], [5.361, 4.194, 15.541], [8.181, 1.887, 23.566], [2.099, 8.945, 19.104], [4.68, 1.886, 23.561], [2.931, 4.654, 21.803], [9.93, 1.933, 21.61], [6.432, 8.43, 23.189], [9.93, 8.431, 23.19], [2.616, 3.476, 17.619], [6.389, 5.005, 13.122], [8.417, 8.628, 16.549], [7.935, 4.053, 16.269], [1.202, 10.231, 18.164], [6.451, 0.591, 13.322], [10.174, 9.068, 18.619], [2.486, 0.634, 13.683], [9.686, 2.099, 13.869], [4.639, 8.529, 19.618], [10.184, 0.904, 17.82], [4.297, 1.058, 12.493], [1.857, 4.967, 12.398], [6.244, 6.357, 11.515], [6.642, 6.227, 17.774], [2.279, 4.462, 14.952], [0.383, 10.685, 13.505], [1.162, 5.114, 17.769], [1.24, 3.352, 19.782], [6.264, 7.781, 16.14], [3.057, 8.96, 14.037], [6.941, 4.339, 14.723], [4.139, 8.931, 16.796]]}, "run_times": ["melt and quench of 2 cells with the learned potential PET-MAD, 64 runs (167 atoms): 3,317 to 6,830 s each on 4 vCPUs (AMD EPYC).", "r²SCAN relaxation, 128 runs (167 atoms): 148 to 882 s each on 16 vCPUs (AMD EPYC, Intel Xeon).", "HSE06 single point, 4 runs (167 atoms): 535 to 853 s each on 16 vCPUs (AMD EPYC, Intel Xeon)."]}